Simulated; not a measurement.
{"formula": "Cs2PdBr6", "space_group": "Fm-3m", "property": "Bader charges", "method": {"name": "r²SCAN+rVV10, with Bader's analysis of the density", "program": "our DFT code", "known_error": "In our tests on over 100 crystals, our DFT code's and VASP's mean charges of an element differed by 0.01 e in the median, and by about 0.3 e at most, in perchlorates, where our DFT code's match a calculation with all the electrons."}, "notes": ["A Bader charge is not an oxidation state: in a salt it's usually smaller, and in an alloy it also counts how the atoms share the space.", "Our own script averages the atoms' charges, and gives any maximum of the density on a bond between two like atoms of a non-metal or metalloid to those atoms."], "caution": "The crystal's structure or ground state is in some doubt; see the notes after the results.", "structure": {"cell": {"a": 10.559}, "sites": [["Cs", "8c", 0.25, 0.25, 0.25], ["Pd", "4a", 0, 0, 0], ["Br", "24e", 0.2361, 0, 0]], "relaxed_in": "r²SCAN+rVV10", "starting_structure": "a calculated one from the Materials Project"}, "values": {"mean_charges_e": {"Cs": 0.84, "Pd": 0.72, "Br": -0.4}, "mean_basin_volumes_Å3": {"Cs": 35.5, "Pd": 14.2, "Br": 34.7}}, "ground_state": {"method": "r²SCAN+rVV10", "program": "our DFT code", "energy_above_hull_meV_per_atom": 0, "magnetic_order": "none"}, "notes_on_the_results": {"notes": ["The remaining notes are on the crystal's structure and ground state.", "In our tests on compounds of Rh, Ir, Pd, Pt or Au with oxygen or a halogen, so narrow a gap in r²SCAN+rVV10 was typically 45 to 65% narrower than HSE06's, which may itself be too wide."]}, "run_times": {"this_property": ["Our DFT code, r²SCAN+rVV10 single point with Bader charges (9 atoms, 5×5×5 k-mesh): 19 s on 4 vCPUs (AMD EPYC)."]}}